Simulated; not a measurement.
{"formula": "Cu2TeI4", "space_group": "I4/m", "property": "orbital make-up of the electronic states", "method": {"name": "r²SCAN+rVV10, with Löwdin's projections of the states", "program": "our DFT code", "known_error": "In our tests on 61 crystals, our DFT code and VASP agreed within 0.05 eV on a centre and 1 point on a share nine times in ten, but another choice of orbitals often changes a share by 10 to 60% of itself, and typically moves a centre by 0.1 eV, or by 0.3 for an early metal's d and 0.7 for a metal's p."}, "notes": ["Our DFT code projects the states on free atoms' orbitals, made orthogonal by Löwdin's method, and our own script averages over energy, so counts and shares are approximate.", "A shell's centre is the mean energy of the middle 80% of its filled states, over all its element's atoms, and its marks are the means around their 10% and 90% points. Its count includes its share of the bonds, so a formally empty shell has one too.", "Energies are from the valence-band top, and states are counted down to −12 eV, or −17 for Te 5s, Te 5p and I 5p. A shell may have gaps between its marks, so its centre is a mean and needn't be a level. Weight in a distant band can pull a mark far out, and the centre too.", "The shares of the highest filled and the lowest empty state are means over any states that are degenerate with them. Those within 0.3 eV can differ, since a flatter band nearby can outweigh that state.", "The rest of the states lies in shells that aren't named, such as most elements' outer s, or in no orbital, as between the atoms. Most metals' empty p shells aren't projected on, so their neighbours' counts and shares take in part of that weight.", "These states are calculated without spin–orbit coupling, which would split I 5p and Te 5p.", "The remaining notes are on the crystal's structure and ground state.", "r²SCAN binds monovalent Cu in halides too weakly against divalent Cu and the metal, by 0.3 to 0.5 eV for each Cu atom in our tests against measurement. So it makes the real CuCl, CuBr and CuI unstable, and halides with less Cu too stable.", "r²SCAN+rVV10 puts Cu's and Ag's filled d levels too high, so such a compound's gap is typically 1 to 2 eV too narrow, and can close."], "structure": {"cell": {"a": 8.025, "c": 6.927}, "sites": [["Cu", "4d", 0, 0.5, 0.25], ["Te", "2a", 0, 0, 0], ["I", "8h", 0.1746, 0.3323, 0]], "relaxed_in": "r²SCAN+rVV10", "starting_structure": "a calculated one from the Alexandria database"}, "values": {"filled_shells": {"Cu 3d": {"electrons_per_atom": 9.8, "centre_eV": -1.36, "lower_mark_eV": -3.0, "upper_mark_eV": -0.4}, "Te 5s": {"electrons_per_atom": 2.0, "centre_eV": -10.87, "lower_mark_eV": -13.6, "upper_mark_eV": -6.1}, "Te 5p": {"electrons_per_atom": 3.8, "centre_eV": -2.61, "lower_mark_eV": -6.1, "upper_mark_eV": -0.5}, "I 5p": {"electrons_per_atom": 5.2, "centre_eV": -3.08, "lower_mark_eV": -4.9, "upper_mark_eV": -0.6}}, "shares_within_0.3_eV_of_the_valence_band_top_percent": {"Cu 3d": 50, "I 5p": 41, "Te 5p": 7, "Te 5s": 1, "the rest": 2}, "shares_within_0.3_eV_of_the_conduction_band_bottom_percent": {"Te 5p": 50, "I 5p": 39, "Cu 3d": 4, "the rest": 7}, "shares_of_the_highest_filled_state_percent": {"I 5p": 49, "Cu 3d": 42, "Te 5p": 7, "the rest": 1}, "shares_of_the_lowest_empty_state_percent": {"Te 5p": 52, "I 5p": 36, "Cu 3d": 2, "the rest": 10}}, "ground_state": {"method": "r²SCAN+rVV10", "program": "our DFT code", "energy_above_hull_meV_per_atom": 57, "magnetic_order": "none"}, "run_times": {"this_property": ["Our DFT code, r²SCAN+rVV10 single point with density of states (7 atoms, 5×5×5 k-mesh, 11×11×11 k-mesh for the density of states): 21 s on 16 vCPUs (Intel Xeon)."]}}